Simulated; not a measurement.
{"formula": "Na2Pb3NpS6", "space_group": "C2/m", "property": "relaxed structure and formation energy", "method": {"name": "r²SCAN+rVV10", "program": "dft", "known_error": "On compounds of Pa to Cm in our tests, with or without rVV10, it missed over 50 measured formation enthalpies by 0.07 to 0.08 eV per atom and 147 volumes by 2.2% on average."}, "notes": ["A learned potential took the relaxation's first steps, and DFT finished it. No distortion of lower symmetry was looked for, except any that an order of spins or orbitals brings, so the crystal may be unstable against one.", "The values with spin–orbit coupling rest on a further run, with no atom moved and the spins started along c. All the others leave it out. With Pa to Cm we haven't tested the coupling's effect on the formation energy against measurement, and it can differ much between functionals and between programs.", "The hull is built from a list of measured and predicted phases of these elements, in the same method. Most of those were relaxed by a learned potential and then loosely by DFT, which in a few left the potential's cell as it was.", "In our tests the cohesive energies of Th to Cm missed by up to 1 eV per atom.", "Without spin–orbit coupling, which lowers free atoms of Tl, Pb, Bi and Po, the cohesive energy is too high.", "A label such as Pb1 counts that element's sites, in the structure's order.", "The formation energy is relative to bcc Na, fcc Pb, α-Np and orthorhombic S₈.", "Our list of phases has no other structure of this formula, so none was compared.", "A partly filled 5f shell has several states in r²SCAN, and a calculation can end in one that is up to 0.1 eV per atom above the lowest, with another gap and another ranking of the magnetic orders.", "The moments on neptunium are the spins alone, without the orbital moment, which opposes the spin and is usually as large or larger. The real moments on neptunium, and their order, may be quite different, or they may vanish.", "Neptunium has no stable isotope, so this crystal is radioactive.", "r²SCAN+rVV10 can choose the wrong magnetic order, or give one to a crystal that really has none."], "structure": {"cell": {"a": 7.096, "b": 12.208, "c": 7.159, "beta": 108.64}, "sites": [["Na", "4g", 0, 0.1669, 0], ["Pb", "2c", 0, 0, 0.5], ["Pb", "4h", 0, 0.333, 0.5], ["Np", "2b", 0, 0.5, 0], ["S", "4i", 0.2693, 0, 0.2457], ["S", "8j", 0.2329, 0.3449, 0.2275]], "relaxed_in": "r²SCAN+rVV10", "before_relaxation": {"source": "a calculated one from the Alexandria database", "space_group": "C2/m", "cell": {"a": 7.181, "b": 12.377, "c": 7.205, "beta": 108.77}, "sites": [["Na", "4g", 0, 0.1676, 0], ["Pb", "2c", 0, 0, 0.5], ["Pb", "4h", 0, 0.3347, 0.5], ["Np", "2b", 0, 0.5, 0], ["S", "4i", 0.2721, 0, 0.2459], ["S", "8j", 0.231, 0.3471, 0.2274]]}}, "values": {"formation_energy_eV_per_atom": -1.188, "energy_above_hull_meV_per_atom": 6, "cohesive_energy_eV_per_atom": 4.1, "band_gap_eV": 1.28, "gap_is_direct": false, "least_direct_gap_eV": 1.41, "density_g_per_cm3": 6.2, "volume_Å3_per_atom": 24.49, "magnetic_order": "antiferromagnetic", "kind_of_order_is_decided_in_this_method": true, "net_moment_μB_per_formula_unit": 0.0, "formation_energy_with_spin_orbit_eV_per_atom": -1.121, "band_gap_with_spin_orbit_eV": 1.18, "dimensions_of_bonding": 3, "is_polar": false, "nearest_neighbours_Å": {"Np–S": 2.69, "Na–S": 2.87, "Pb–S": 2.87}, "neighbours": {"Na": "6 S (2 at 2.87, 2 at 2.90 and 2 at 2.96 Å) [NaS₆ octahedron, angles 83 to 95°]", "Pb1": "6 S (4 at 2.94 and 2 at 3.03 Å) [PbS₆ octahedron, angles 80 to 100°]", "Pb2": "6 S (2 at 2.87, 2 at 2.94 and 2 at 3.12 Å) [PbS₆ octahedron, angles 83 to 95°]", "Np": "6 S (4 at 2.69 and 2 at 2.76 Å) [NpS₆ octahedron]", "S1": "1 Np at 2.76 Å, 3 Pb (2 at 2.87 and 1 at 3.03 Å) and 2 Na at 2.96 Å", "S2": "1 Np at 2.69 Å, 2 Na at 2.87 and 2.90 Å and 3 Pb (2 at 2.94 and 1 at 3.12 Å)"}, "lowest_mixture_of_other_formulas": [{"formula": "PbS", "space_group": "Fm-3m", "share_of_atoms": 0.5, "formation_energy_eV_per_atom": -0.671, "structure_is_from": "the Materials Project"}, {"formula": "Na2NpS3", "space_group": "C2/m", "share_of_atoms": 0.5, "formation_energy_eV_per_atom": -1.717, "structure_is_by_analogy": true}], "energy_above_that_mixture_meV_per_atom": 6}, "notes_on_the_results": {"notes": ["Through its 6 S, Na shares edges with 3 Na, 6 Pb and 3 Np, and corners with 6 Pb. Through its 6 S, each Pb shares edges with 4 Na, 6 Pb and 2 Np, and corners with 4 Na and 2 Np. Through its 6 S, Np shares edges with 6 Na and 6 Pb, and corners with 6 Pb.", "Its gap is called direct or indirect in the zone of the magnetic cell, which is twice as large as the crystal's primitive cell and folds its bands. r²SCAN puts the filled 5f levels of neptunium too high and the empty ones too low, so the real gap may be much wider than r²SCAN's."]}, "run_times": {"relaxation_and_ground_state": ["The learned potential PET-OMat, first guess at the structure, which DFT may not use (12 atoms): 11 s on 4 vCPUs (AMD EPYC).", "r²SCAN+rVV10 single point, 7 runs (12 atoms): from 39 s (32 k-points, light settings) to 2.5 min (32 k-points, spin-polarised) on 4 vCPUs (Intel Xeon), summing to 11 min.", "r²SCAN+rVV10 single point, 9 runs (spin-polarised): from 11 s (24 atoms, 21 k-points, light settings) to 3.5 min (24 atoms, 75 k-points) on 16 vCPUs, summing to 8.8 min.", "r²SCAN+rVV10 relaxation (12 atoms, 4×4×4 k-mesh, spin-polarised, 6 steps): 62 s on 16 vCPUs (AMD EPYC).", "r²SCAN+rVV10 single point with band energies, 3 runs (24 atoms, spin-polarised): from 67 s (80 k-points, bands at 26 k-points) to 1.9 min (80 k-points, bands at 59 k-points) on 16 vCPUs (Intel Xeon), summing to 4.2 min.", "r²SCAN+rVV10+SOC single point with band energies (24 atoms, 12 k-points, bands at 9 k-points): 5.2 min on 16 vCPUs (Intel Xeon).", "Together these used 5.9 vCPU-hours."]}}